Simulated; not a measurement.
{"formula": "BaRhIr2Ga4", "space_group": "R-3m", "property": "plasma frequency and Fermi velocity", "method": {"name": "r²SCAN", "program": "The DFT code and BoltzTraP2 26.3.1", "known_error": "In our tests on 28 metals, its plasma frequencies missed the measured ones by 13% in the median and were mostly too high, most of all in the magnets Fe and FeSn, at 1.7 and 2.6 times the measured."}, "notes": ["BoltzTraP2 interpolated the bands from 438 irreducible k-points. The sums over the Fermi surface are at 300 K, without spin–orbit coupling. The plasma frequency is Drude's, unscreened. All electrons are taken to have one mean free path λ, which isn't calculated. Correlations that make electrons heavier are left out."], "values": {"plasma_frequency_eV": 3.86, "rms_fermi_velocity_1e5_m_per_s": 5.24, "resistivity_times_mean_free_path_1e-16_ohm_m2": 18.9, "lowest_plasma_frequency_eV": 2.05, "highest_plasma_frequency_eV": 4.5, "resistivity_times_mean_free_path_along_best_axis_1e-16_ohm_m2": 14.5, "resistivity_times_mean_free_path_along_worst_axis_1e-16_ohm_m2": 48.5}, "structure": {"cell": {"a": 4.236, "c": 28.881}, "sites": [["Ba", "3a", 0, 0, 0], ["Rh", "3b", 0, 0, 0.5], ["Ir", "6c", 0, 0, 0.2266], ["Ga", "6c", 0, 0, 0.1344], ["Ga", "6c", 0, 0, 0.4121]], "relaxed_in": "r²SCAN", "starting_structure": "a calculated one from the Alexandria database"}, "ground_state": {"method": "r²SCAN", "program": "dft", "energy_above_hull_meV_per_atom": 69, "magnetic_order": "none"}, "notes_on_the_results": {"notes": ["The plasma frequency is 4.50 eV in the ab plane and 2.05 along c, with a root mean square of 3.86. On their own k-mesh, these sums have 0.39 states per eV and atom at the Fermi level.", "The resistivity times λ is 14.5 × 10⁻¹⁶ Ω m² in the ab plane and 48.5 along c, with a harmonic mean of 18.9."]}, "run_times": {"this_property": ["r²SCAN single point with band energies (8 atoms, 392 k-points, bands at 66 k-points): 12 s on 4 vCPUs (AMD EPYC).", "r²SCAN single point with band energies, 4 runs (8 atoms, 392 k-points): from 9 s (bands at 169 k-points) to 16 s (bands at 320 k-points) on 16 vCPUs (AMD EPYC), summing to 50 s.", "BoltzTraP2, band interpolation and Boltzmann transport, 3 runs (8 atoms, 4 bands): from 4 s (438 irreducible k-points) to 6 s (169 irreducible k-points) on 4 vCPUs (AMD EPYC), summing to 15 s.", "Together these used 15 vCPU-minutes."]}}